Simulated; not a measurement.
{"formula": "V2GaN", "space_group": "R-3m", "property": "magnetic ground state among collinear orders", "method": {"name": "r²SCAN", "program": "dft", "known_error": "On metals of V to Ni other than oxides and halides in our tests, it told rightly whether a magnet has a net moment or is an antiferromagnet in 82 of 96, made strong magnets' net moments 14% too large on average, and gave moments to 13 of 22 that have no magnetic order. Its competing phases and elements may have used any of our builds. Put on one zero, their energies agreed within 0.13 meV per atom in nine of ten, but about one magnetic run in fifty ended in another state."}, "notes": ["The moments are spins alone, and a site's is that within a sphere whose radius is about 0.4 of its atom's shortest bond.", "Plain r²SCAN's moments in the antiferromagnetic metals that we tested were about right where the measured ones are large, but 1 to 2 μB too high where those are about 2 μB or less. Plain r²SCAN also gives moments, small or large, to many metals that have no magnetic order."], "caution": "Some of these results are doubtful; see the notes after them.", "values": {"magnetic_order": "antiferromagnetic", "kind_of_order_is_decided_in_this_method": true, "net_moment_μB_per_formula_unit": 0.0, "site_moments_μB": {"V": [0.94, -0.94]}, "list_of_orders": [{"order": "the ground state's order (spins opposed in all of the V–V pairs at 2.70 Å, all at 3.97 Å and none at 4.61 Å)", "energy_meV_per_magnetic_atom": -63}, {"order": "spins opposed in 2/3 of the V–V pairs at 2.70 Å, none at 3.97 Å and 1/3 at 4.61 Å (0.6 μB on V)", "energy_meV_per_magnetic_atom": -25}, {"order": "spins opposed in 1/3 of the V–V pairs at 2.70 Å, all at 3.97 Å and 2/3 at 4.61 Å (0.6 μB on V)", "energy_meV_per_magnetic_atom": -12.8}, {"order": "spins opposed in 1/3 of the V–V pairs at 2.70 Å, all at 3.97 Å and 1/3 at 4.61 Å (0.6 μB on V)", "energy_meV_per_magnetic_atom": -6.3}, {"order": "parallel spins (0.2 μB on V)", "energy_meV_per_magnetic_atom": 0}]}, "structure": {"cell": {"a": 2.927, "c": 19.321}, "sites": [["V", "6c", 0, 0, 0.2225], ["Ga", "3a", 0, 0, 0], ["N", "3b", 0, 0, 0.5]], "relaxed_in": "r²SCAN", "starting_structure": "a calculated one from the Alexandria database"}, "ground_state": {"method": "r²SCAN", "program": "dft", "energy_above_hull_meV_per_atom": 46}, "notes_on_the_results": {"notes": ["By their coarse meshes of k-points, the list's energies can be several meV off.", "Another structure of this formula, one from the Materials Project in space group P6_3/mmc, lies 39 meV per atom below the crystal.", "Spins are opposed in all of the V–V pairs at 2.74 Å and in none at 2.93 Å. The spins form (001) layers 2.2 to 4.3 Å apart, two up and two down. The pairs that N bridges at over 140° are V–N–V at 4.01 Å (180°), all opposed.", "This is the lowest state found from ten collinear starts. The list's distances and energies, per V, are from rougher runs with fewer k-points, on the structure relaxed from parallel spins. With the two compared states relaxed and with the full k-points, this state lies 71 meV per V below parallel spins. The list leaves out further states, from −1.4 up."]}}